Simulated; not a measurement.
{"formula": "AgScV2O7", "space_group": "C2", "property": "band gap", "method": {"name": "HSE06, without phonons or spin–orbit coupling, but for the values that name the coupling", "program": "dft", "known_error": "In our tests on 25 oxides of early transition metals to which it gave 2 to 4 eV, HSE06 missed the measured gap, mostly an edge of absorption, by 0.4 eV on average, and was usually too wide."}, "notes": ["HSE06's band edges were sought on its k-mesh, at points where the ground state's bands lie at or near their edges, and where its own levels pointed to a narrower gap. So a place that symmetry doesn't fix is usually taken from those bands, and is only rough.", "Coordinates of k are in the reciprocal axes of the conventional cell."], "values": {"band_gap_eV": 3.31, "gap_type": "indirect", "valence_top_at": "zone-boundary point k = (0, 0, 0.5)", "conduction_bottom_at": "near k = (0.47, 0, 0)", "least_direct_gap_eV": 3.53, "least_direct_gap_at": "near k = (0.5, 0, 0.04)", "band_gap_with_spin_orbit_eV": 3.27}, "structure": {"cell": {"a": 7.296, "b": 8.554, "c": 4.951, "beta": 103.48}, "sites": [["Ag", "2a", 0, 0, 0], ["Sc", "2a", 0, 0.6077, 0], ["V", "4c", 0.2082, 0.2661, 0.4141], ["O", "2b", 0, 0.1931, 0.5], ["O", "4c", 0.1252, 0.7846, 0.2859], ["O", "4c", 0.1613, 0.4393, 0.2528], ["O", "4c", 0.2239, 0.635, 0.8028]], "relaxed_in": "r²SCAN", "starting_structure": "a calculated one from the Open Quantum Materials Database"}, "ground_state": {"method": "r²SCAN", "program": "dft", "energy_above_hull_meV_per_atom": 0, "band_gap_eV": 2.11, "magnetic_order": "none"}, "notes_on_the_results": {"notes": ["The gap with spin–orbit coupling is HSE06's, less the 0.04 eV that the coupling takes from the gap in r²SCAN on this structure."]}, "run_times": {"this_property": ["HSE06 single point with band energies (11 atoms, 75 k-points, bands at 8 k-points): 37 s on 16 vCPUs (AMD EPYC).", "r²SCAN+SOC single point with band energies (11 atoms, 60 k-points, with a search for the band edges over many further k-points): 24 s on 16 vCPUs (AMD EPYC).", "Together these used 16 vCPU-minutes.", "Of these, the runs added for a study of the band edges with spin–orbit coupling (methods run: r²SCAN+SOC) used 6.4 vCPU-minutes.", "A calculation may also rest on runs that weren't added for it."]}}